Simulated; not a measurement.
{"formula": "Ba6RhPd3", "space_group": "P2_1/c", "property": "orbital make-up of the electronic states", "method": {"name": "r²SCAN, with Löwdin's projections of the states", "program": "our DFT code", "known_error": "In our tests on 61 crystals, our DFT code and VASP agreed within 0.05 eV on a centre and 1 point on a share nine times in ten, but another choice of orbitals often changes a share by 10 to 60% of itself, and typically moves a centre by 0.1 eV, or by 0.3 for an early metal's d and 0.7 for a metal's p."}, "notes": ["Our DFT code projects the states on free atoms' orbitals, made orthogonal by Löwdin's method, and our own script averages over energy, so counts and shares are approximate.", "A shell's centre is the mean energy of the middle 80% of its filled states, over all its element's atoms, and its marks are the means around their 10% and 90% points. Its count includes its share of the bonds, so a formally empty shell has one too.", "Energies are from the Fermi level, and states are counted down to −12 eV, or −17 for Ba 5p. A shell may have gaps between its marks, so its centre is a mean and needn't be a level. Weight in a distant band can pull a mark far out, and the centre too.", "Densities of states are of both spins, and are converged to about 5%, except beside narrow peaks and in dips. Those at the Fermi level are averaged over about 0.1 eV, so beside a steep edge they take in its tail.", "The rest of the states lies in shells that aren't named, such as most elements' outer s, or in no orbital, as between the atoms. Most metals' empty p shells aren't projected on, so their neighbours' counts and shares take in part of that weight.", "The empty d shell of Ba is projected on for the shares, and not for the counts.", "The d shell of Ba is wide enough to take in part of the neighbours' states, so its weight at the Fermi level can be too high.", "These states are calculated without spin–orbit coupling, which would split Ba 5p."], "structure": {"cell": {"a": 7.752, "b": 8.383, "c": 13.672, "beta": 123.72}, "sites": [["Ba", "4e", 0.0932, 0.0666, 0.2446], ["Ba", "4e", 0.2453, 0.6857, 0.0758], ["Ba", "4e", 0.3878, 0.1746, 0.0687], ["Rh", "2a", 0, 0, 0], ["Pd", "2d", 0.5, 0, 0.5], ["Pd", "4e", 0.2919, 0.0989, 0.7546]], "relaxed_in": "r²SCAN", "starting_structure": "a calculated one from the Alexandria database"}, "values": {"filled_shells": {"Ba 5p": {"electrons_per_atom": 6.0, "centre_eV": -13.97, "lower_mark_eV": -14.3, "upper_mark_eV": -13.8}, "Rh 4d": {"electrons_per_atom": 9.1, "centre_eV": -1.74, "lower_mark_eV": -2.1, "upper_mark_eV": -1.4}, "Pd 4d": {"electrons_per_atom": 9.7, "centre_eV": -2.55, "lower_mark_eV": -2.9, "upper_mark_eV": -2.2}}, "states_at_the_fermi_level_per_eV_per_atom": 0.6, "mean_states_per_eV_per_atom_in_ranges_from_the_fermi_level": {"−1.5 to 0 eV": 0.53, "−0.3 to 0 eV": 0.6, "0 to 0.3 eV": 0.49, "0 to 1.5 eV": 0.85}, "shares_at_the_fermi_level_percent": {"Ba 5d": 64, "Pd 4d": 3, "Rh 4d": 3, "the rest": 31}, "states_at_the_fermi_level_per_eV_per_atom_of_its_element": {"Ba 5d": 0.64, "Rh 4d": 0.15, "Pd 4d": 0.066}}, "ground_state": {"method": "r²SCAN", "program": "our DFT code", "energy_above_hull_meV_per_atom": 52, "magnetic_order": "none"}, "notes_on_the_results": {"notes": ["Within 1.5 eV of the Fermi level the density of states, per eV and atom and averaged over about 0.1 eV, is highest (1.48) at the lower end of that range. Within 1.5 eV of the Fermi level it is lowest (0.073) at −0.70 eV."]}, "run_times": {"this_property": ["Our DFT code, r²SCAN single point with density of states, 2 runs (20 atoms, 75 k-points, 432-point k-mesh for the density of states): 1.9 to 3.5 min each on 16 vCPUs.", "Of these, the runs added for the analysis of the shells (methods run: r²SCAN) used 30 vCPU-minutes.", "Of these, the runs added for the analysis of the Fermi level (methods run: r²SCAN) used 55 vCPU-minutes.", "A calculation may also rest on runs that weren't added for it."]}}